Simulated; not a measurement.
{"formula": "PrTi2Al20", "space_group": "Fd-3m", "property": "electric field gradients and quadrupole couplings", "method": {"name": "r²SCAN", "program": "our DFT code", "known_error": "In our tests on 74 crystals, 83 quadrupole couplings of various elements lay typically 10% from the measured ones, and within 25% four times in five, though small ones can be far off."}, "notes": ["The gradients are for atoms at rest. Vzz is the tensor's principal value of largest size. A coupling is the size of eQVzz/h, for the isotope's tabulated quadrupole moment Q (Stone, IAEA, INDC(NDS)-0833, 2021). A site's number counts its element's sites in the structure's order.", "In our tests on five metals of lanthanides with 4f in the core, each relaxed in both codes, our DFT code's and VASP's gradients at atoms other than the lanthanide and Pt differed by up to a quarter, and small ones and their asymmetries by more.", "Any hyperfine field from the 4f moments of Pr is left out.", "The remaining notes are on the crystal's structure and ground state.", "Pr is calculated as trivalent, with its 4f electrons held in the core, so their moment and levels are left out. Its PAW file is pslibrary's, regenerated with an added f projector that was set by agreement with VASP."], "caution": "Some of these results are doubtful; see the notes after them.", "structure": {"origin_choice": 2, "cell": {"a": 14.631}, "sites": [["Pr", "8a", 0.125, 0.125, 0.125], ["Ti", "16d", 0.5, 0.5, 0.5], ["Al", "16c", 0, 0, 0], ["Al", "48f", 0.4869, 0.125, 0.125], ["Al", "96g", 0.059, 0.059, 0.3261]], "relaxed_in": "r²SCAN", "starting_structure": "a measured one from the Crystallography Open Database"}, "values": {"sites": {"Pr": {"Vzz_1e21_V_per_m2": 0.0}, "Ti": {"Vzz_1e21_V_per_m2": -2.89, "asymmetry": 0.0, "isotope": "49Ti", "quadrupole_coupling_size_MHz": 17.3, "highest_NQR_line_MHz": 3.7}, "Al1": {"Vzz_1e21_V_per_m2": -0.88, "asymmetry": 0.0, "Vzz_axis": "along ⟨111⟩ (towards a neighbouring Pr)", "isotope": "27Al", "quadrupole_coupling_size_MHz": 3.13, "highest_NQR_line_MHz": 0.938}, "Al2": {"Vzz_1e21_V_per_m2": -3.74, "asymmetry": 0.17, "Vzz_axis": "along ⟨110⟩ (towards a neighbouring Ti)", "isotope": "27Al", "quadrupole_coupling_size_MHz": 13.3, "highest_NQR_line_MHz": 3.96}, "Al3": {"Vzz_1e21_V_per_m2": 1.79, "asymmetry": 0.39, "Vzz_axis": "along ⟨110⟩", "isotope": "27Al", "quadrupole_coupling_size_MHz": 6.34, "highest_NQR_line_MHz": 1.85}}}, "ground_state": {"method": "r²SCAN", "program": "our DFT code", "energy_above_hull_meV_per_atom": 1, "magnetic_order_without_4f_moments": "none"}, "notes_on_the_results": {"notes": ["At Al1, a coarser mesh of k-points changes the gradient by 9%.", "By Löwdin's projections, Al1's p orbital along the axis of Vzz holds 0.66 electrons, and the two across it 0.62 each on average; Al2's p orbital along the axis of Vzz holds 0.84 electrons, and the two across it 0.66 each on average; Al3's p orbital along the axis of Vzz holds 0.66 electrons, and the two across it 0.73 each on average. These counts move charge from anions to cations, so they compare only between sites with like neighbours, and to about 0.03 electron. In our tests an imbalance of under 0.2 electron followed the gradient poorly.", "At Ti, a coarser mesh of k-points may change the gradient by up to a quarter, or by 0.04 × 10²¹ V/m² where it is small."]}, "run_times": {"this_property": ["Our DFT code, r²SCAN single point with electric field gradients, 2 runs (46 atoms): 9 s (4×4×4 k-mesh) and 10 s (5×5×5 k-mesh) on 16 vCPUs (AMD EPYC).", "Our DFT code, r²SCAN single point (46 atoms, 5×5×5 k-mesh): 19 s on 16 vCPUs (AMD EPYC).", "Together these used 10 vCPU-minutes."]}}